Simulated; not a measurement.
{"formula": "C28H8F10S4", "space_group": "P-1", "property": "refractive index and optical absorption", "method": {"name": "r²SCAN+rVV10 by independent particles, moved to HSE06's gap, without excitons, local fields, phonons or spin–orbit coupling", "program": "dft", "known_error": "In our tests on three crystals of molecules or rare-gas atoms the refractive index was 6 to 9% too high, partly because their relaxed cells are denser than the measured ones."}, "notes": ["Local fields, which are strong in a molecule or a molecular ion, would lower the index most along its bonds, and can halve the birefringence.", "The onsets rest on HSE06's gap, which is too narrow in such crystals, and leave out excitons, which lower a real edge and so take back much of that error, or reverse it. In our two tests, that gap lay 0.3 and 0.4 eV above the measured edge of absorption.", "Coordinates of k are in the reciprocal axes of the conventional cell."], "caution": "The crystal's structure or ground state is in some doubt; see the notes after the results.", "structure": {"cell": {"a": 6.278, "b": 7.502, "c": 12.456, "alpha": 88.81, "beta": 78.7, "gamma": 81.65}, "sites": [["C", "2i", 0.0066, 0.0951, 0.1859], ["C", "2i", 0.0205, 0.1739, 0.3745], ["C", "2i", 0.0577, 0.5011, 0.044], ["C", "2i", 0.0851, 0.7469, 0.5197], ["C", "2i", 0.0893, 0.8259, 0.7136], ["C", "2i", 0.1657, 0.5586, 0.2217], ["C", "2i", 0.1723, 0.6179, 0.3295], ["C", "2i", 0.222, 0.0102, 0.1682], ["C", "2i", 0.239, 0.0895, 0.3516], ["C", "2i", 0.2662, 0.418, 0.0508], ["C", "2i", 0.3063, 0.6865, 0.4824], ["C", "2i", 0.3274, 0.4509, 0.1502], ["C", "2i", 0.3384, 0.0091, 0.252], ["C", "2i", 0.3552, 0.6147, 0.3763], ["H", "2i", 0.371, 0.3352, 0.9855], ["H", "2i", 0.4304, 0.697, 0.5296], ["H", "2i", 0.4838, 0.3957, 0.1703], ["H", "2i", 0.52, 0.5665, 0.3333], ["S", "2i", 0.0612, 0.2882, 0.5812], ["S", "2i", 0.0624, 0.3787, 0.8369], ["F", "2i", 0.1064, 0.8963, 0.8943], ["F", "2i", 0.2969, 0.7446, 0.7041], ["F", "2i", 0.3164, 0.9333, 0.0723], ["F", "2i", 0.3613, 0.0821, 0.4288], ["F", "2i", 0.4542, 0.0709, 0.7635]], "relaxed_in": "r²SCAN+rVV10", "starting_structure": "a measured one from the Crystallography Open Database"}, "values": {"refractive_index_at_long_wavelengths": 2.13, "electronic_permittivity": 4.78, "refractive_index_at_589_nm": 2.98, "refractive_index_at_589_nm_by_polarisation": {"at 26° from b": 1.61, "at 28° from a": 2.21, "at 17° from c": 5.12}, "birefringence_at_long_wavelengths": 1.224, "birefringence_at_589_nm": 3.504, "abbe_number": null, "onset_of_direct_absorption_at_1_per_μm_eV": 1.94, "onset_above_band_gap_eV": 0.09, "onset_of_direct_absorption_at_10_per_μm_eV": 2.01, "direct_absorption_at_589_nm_per_μm": 21, "efficiency_of_an_ideal_solar_cell_0.5_μm_thick_by_direct_absorption_percent": 22.2}, "ground_state": {"method": "r²SCAN+rVV10", "program": "dft", "energy_above_hull_meV_per_atom": 331, "magnetic_order": "none"}, "notes_on_the_results": {"notes": ["Every transition is moved up by 0.47 eV, which makes the least direct gap 1.94 eV, as in HSE06. The band gap in HSE06 is 1.86 eV, and without phonons nothing is absorbed between the two.", "The transition across r²SCAN+rVV10's least direct gap, at the zone-boundary point k = (0.5, 0.5, 0), is allowed: its Kane energy 2|p|²/m is 2.03 eV, as a mean over polarisations.", "Some polarisation reaches 1 per μm at 1.94 eV, and at 3.03 eV all of them do, a spread of 1.09 eV. The first polarisation lies at 14° from c and the last at 51° from b, 74° apart.", "Up to 9 eV, the mean ε₂, smoothed by 0.1 eV, has 7 peaks, of which the lowest in energy and the most prominent are 9.3 at 2.2 eV, 4.7 at 3.5 eV, 3.4 at 5.8 eV and 2.2 at 8.0 eV.", "Light of 589 nm lies above the direct gap, so the index there is the real part of a complex one, which we haven't tested and which can change fast with the wavelength. The mean index doesn't rise from 656 nm to 486, where it is 2.81 and 1.57, so it has no Abbe number.", "The mean indices, the absorption, its onsets and the efficiency are from n and k averaged over the three principal polarisations, whose permittivities are the eigenvalues of the complex tensor. The electronic permittivity is the mean of those eigenvalues in the static limit, and so needn't be the mean index squared. At 589 nm the three polarisations have indices of 1.62, 2.21 and 5.12, and coefficients 4πk/λ of 0.48, 0.30 and 63 per μm. The onsets that are given for single polarisations are for linear ones, which needn't be these. Where the polarisations differ much, a real film or powder can be far from their mean, depending on its grains' size and orientation.", "Sunlight (AM1.5G) offers 18.1 mA/cm² above the band gap of 1.86 eV, of which a film 500 nm thick on a mirror, with no reflection at its front, absorbs 15.6 by direct transitions. With only the radiative loss of a perfect absorber with that gap, a film's efficiency would be 22.2%.", "The remaining notes are on the crystal's structure and ground state.", "In our tests on crystals of molecules, so narrow a gap in r²SCAN+rVV10 was typically 25 to 40% narrower than HSE06's, which may itself be too narrow."]}, "run_times": {"this_property": ["HSE06 single point with band energies (50 atoms, 24 k-points, bands at 4 k-points): 56 s on 32 vCPUs (Intel Xeon).", "r²SCAN+rVV10 single point with independent-particle optics (50 atoms, 32 k-points, 238 bands, k·p interpolation between the k-points): 35 s on 16 vCPUs (Intel Xeon).", "r²SCAN+rVV10 single point with independent-particle optics (50 atoms, 32 k-points, 1 k-point for the optics, 62 empty bands): 53 s on 16 vCPUs (Intel Xeon).", "Together these used 53 vCPU-minutes."]}}